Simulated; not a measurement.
{"material": "amorphous SiO₂/largely crystalline HfO₂ with an oxide layer of 50% Mg and 50% Nb, at 10.9×10¹⁴ cations/cm²", "family": "thinner and thicker dipole layers between amorphous silica and largely crystalline hafnia", "design": {"dopant": "Mg", "codopant": "Nb", "share": 50, "cations": 12}, "added_cations_1e14_per_cm2": {"Mg": 5.44, "Nb": 5.44}, "method": "Learned potentials made this structure. NEP89 quenched the two films, and PET-MAD relaxed them, and then, with every mass set to 25 u, melted the middle of the stack at 5000 K, held it at 3200 K for 4.5 ps, cooled it to 1400 K in 9 ps and then to 100 K, and relaxed it. r²SCAN at 500 eV (PAW, Γ point, dipole correction) then relaxed it for up to 12 steps, towards 0.12 eV/Å. Atoms tagged 0 stayed where the potentials put them, and those tagged 2 moved as one body. The undoped stacks' and crystalline oxides' values were calculated beforehand in the DFT code, with the same PAW files. A threshold shift is the vacuum step of a blank, which is the same stack with a layer of HfO₂, less this stack's. The blank's layer has as many cations as this one. What HSE06 adds to the blank is taken from a blank with eight. No cell was tested for whether bonds still join the silica to the hafnia.", "check_against_measurements": "At this dose the method failed its check. With La, Al and Y, mean shifts from the blank were 0.37 V off, where predicting no shift gives 0.29, though the three came out in the measured order. From the stack with no layer, which wasn't the check's zero, they were 0.20 V off. The measured values were interpolated or scaled from other doses, and the other elements and quantities are unchecked at this one. Measured with Mg alone, in other stacks: −0.2 V (Ritzenthaler et al., ICICDT 2015) and −0.5 V (Sato et al., VLSI Symposium 2008), both at unknown doses. No measured shift was compared for Nb.", "limits": "There is no silicon channel, gate metal or fixed charge, and the layer was put at the interface by hand. The potentials have no explicit long-range electrostatics. PET-MAD's energies favour large dipoles more than r²SCAN's do, so it probably exaggerates differences between layers. The slab's free faces can set its gap. The melt's height is fixed by an assumed volume for each oxide, which the added thickness mostly repeats.", "note": "This is one small glass. Its step scatters from glass to glass by 0.6 to 1.2 V, depending on the layer, so only the mean of many is a prediction. A state's shares are as the DFT code divides it among the atoms, and another division would give other shares.", "zero_of_the_shifts": "The blank only adds HfO₂ to HfO₂, which should shift nothing, yet its vacuum step lies 0.41 ± 0.05 V from that of the stack with no layer, for an unknown cause. So the zero of these shifts is unsure by about that much, and those from the blank were mostly more negative than the measured ones. This layer's mean shift is negative from the blank and positive from the stack with no layer, so the calculation doesn't show which way it moves a threshold.", "threshold_shift_of_all_cells_V": {"mean": -0.16, "standard_error": 0.075, "cells": 128, "mean_from_the_stack_with_no_layer": 0.25}, "r2SCAN": {"vacuum_step_hafnia_less_silica_eV": -2.061, "slab_gap_eV": 2.61, "highest_filled_state_shares": {"O": 0.94, "Si": 0.04, "Hf": 0.0, "Nb": 0.0, "Mg": 0.01}, "lowest_empty_state_shares": {"O": 0.3, "Si": 0.01, "Hf": 0.02, "Nb": 0.67, "Mg": 0.0}, "threshold_shift_V": 0.374, "largest_force_left_eV_per_angstrom": 0.906, "dopants": {"Mg": {"effective_coordination_number": 4.21, "oxygen_bond_angstrom": 2.014, "share_of_its_oxygens_on_Si": 0.62, "share_of_its_oxygens_on_Hf": 0.25}, "Nb": {"effective_coordination_number": 4.31, "oxygen_bond_angstrom": 1.907, "share_of_its_oxygens_on_Si": 0.19, "share_of_its_oxygens_on_Hf": 0.54}}, "Si_O_Si_bridges": 39, "oxygens_on_one_Si": 19, "O_O_bonds": 0}, "structure_from_the_learned_potentials": {"cell_angstrom": [10.5, 10.5, 30.0], "elements": "O O O O O Si O Si O O O O Si O Si O Si O Si O O O O Si O Si Si Si O Si O O O Si O Si Si O Si Si O O Si O O Si O Si O O O O O O O Si Si O O O O Si O O O O O O Si O O Si O Hf O O O O Hf Hf O O Hf O O Hf O O Hf O Hf O O O O O Hf O Hf O O O O O O O Hf O O O Hf Hf Hf O O Hf O Hf Hf O O O Hf Hf Hf O O O O O O Hf Hf Hf O O Hf O O O O O O Hf O O Nb O O Mg O Nb Nb O Nb O O O Mg Mg O O O Mg Nb Nb Mg O O O O O O O O Mg O", "tags": "000101110101011001100000000101101110000000101101110011000101111110111101122221211211221121212222121122221221211221121212221111222112111211111212111111111111111111111111111111111", "positions_angstrom": [[1.98, 3.914, 7.891], [7.871, 2.614, 8.009], [5.545, 5.747, 6.513], [4.349, 6.838, 8.842], [4.013, 0.08, 5.933], [8.902, 1.013, 20.087], [3.347, 5.025, 10.309], [6.728, 6.329, 13.467], [9.98, 6.447, 5.131], [6.297, 2.895, 11.385], [4.756, 4.007, 8.281], [4.727, 1.106, 10.285], [0.583, 4.335, 8.621], [5.719, 8.441, 10.514], [1.637, 8.856, 10.189], [0.914, 9.46, 8.871], [7.845, 2.907, 6.394], [5.083, 6.421, 13.318], [3.314, 0.539, 9.733], [8.814, 4.104, 5.873], [8.344, 1.584, 5.559], [6.611, 7.559, 8.19], [1.002, 4.284, 5.477], [5.262, 9.753, 6.549], [1.362, 9.98, 6.357], [8.335, 0.04, 6.081], [10.143, 5.045, 5.972], [1.521, 0.542, 12.039], [5.351, 8.254, 5.926], [1.88, 2.21, 16.123], [0.228, 1.454, 12.477], [2.798, 0.661, 8.185], [7.368, 5.158, 12.451], [5.633, 1.433, 11.635], [2.852, 10.002, 18.812], [9.176, 7.733, 5.77], [5.084, 4.227, 6.711], [10.095, 8.07, 7.066], [2.203, 3.553, 6.303], [0.196, 9.522, 7.422], [6.27, 3.27, 6.143], [4.989, 9.603, 8.136], [10.224, 2.318, 13.805], [9.394, 0.018, 7.336], [8.762, 1.339, 10.259], [4.622, 5.299, 9.346], [2.123, 1.965, 5.998], [2.019, 5.727, 10.874], [6.768, 0.324, 11.957], [6.006, 5.23, 10.196], [6.756, 10.362, 6.42], [8.835, 9.25, 5.152], [1.766, 7.275, 10.413], [2.405, 0.278, 13.318], [10.26, 2.956, 8.793], [2.582, 0.539, 6.585], [6.294, 7.138, 6.643], [3.134, 9.457, 10.146], [7.734, 7.048, 5.962], [1.941, 7.974, 13.38], [8.44, 3.992, 10.401], [6.961, 4.315, 11.106], [3.077, 1.2, 15.798], [10.412, 3.882, 13.511], [2.167, 1.225, 10.719], [10.331, 5.324, 7.574], [1.79, 5.409, 12.402], [0.72, 4.971, 10.123], [8.785, 2.613, 9.37], [8.705, 1.698, 13.877], [3.7, 4.014, 5.895], [5.359, 8.189, 9.035], [7.43, 0.43, 19.518], [1.717, 7.34, 23.341], [5.214, 0.657, 24.869], [10.466, 0.971, 23.042], [5.213, 3.464, 24.807], [8.572, 2.22, 21.259], [8.717, 2.09, 23.336], [2.772, 8.611, 17.354], [10.274, 0.165, 19.464], [1.714, 0.658, 24.864], [3.514, 3.646, 20.68], [3.741, 8.741, 15.631], [5.218, 8.718, 24.815], [5.218, 7.341, 23.345], [9.386, 9.681, 13.582], [3.372, 5.041, 19.018], [3.467, 10.006, 24.44], [1.722, 7.568, 21.042], [10.468, 10.008, 24.438], [0.502, 1.97, 15.193], [3.466, 0.972, 23.049], [8.717, 5.905, 24.866], [5.212, 5.904, 24.868], [6.97, 8.749, 22.863], [1.695, 1.065, 19.394], [10.466, 6.224, 23.046], [4.183, 0.3, 14.344], [5.166, 7.66, 21.194], [1.715, 5.904, 24.862], [3.466, 6.224, 23.046], [1.713, 3.465, 24.801], [6.966, 6.225, 23.053], [3.561, 2.098, 19.33], [3.46, 3.494, 22.851], [10.464, 4.754, 24.431], [5.352, 5.774, 17.328], [10.466, 8.745, 22.86], [1.195, 1.994, 17.602], [10.382, 3.755, 20.725], [3.462, 4.754, 24.432], [5.215, 2.09, 23.339], [6.485, 2.774, 18.992], [1.834, 6.803, 17.482], [6.968, 10.007, 24.444], [5.163, 10.162, 20.513], [1.715, 2.089, 23.333], [6.989, 9.167, 20.769], [1.72, 8.716, 24.81], [8.715, 3.466, 24.805], [10.461, 3.495, 22.848], [1.731, 6.215, 19.49], [5.32, 6.375, 19.401], [0.007, 9.049, 20.773], [5.258, 2.415, 21.25], [6.964, 3.498, 22.854], [6.966, 0.975, 23.055], [8.718, 8.717, 24.818], [8.692, 6.549, 17.411], [10.282, 7.88, 19.01], [6.964, 4.755, 24.437], [6.897, 3.74, 20.702], [3.48, 8.988, 20.695], [8.815, 10.175, 21.237], [8.721, 0.658, 24.866], [8.737, 6.416, 19.591], [1.553, 2.308, 21.023], [9.635, 2.438, 19.264], [7.36, 7.754, 13.238], [8.805, 7.647, 21.206], [3.475, 8.748, 22.859], [1.765, 10.118, 21.019], [8.718, 7.344, 23.346], [2.272, 3.771, 15.909], [1.744, 4.765, 20.954], [8.124, 0.166, 15.117], [4.729, 1.585, 12.976], [0.949, 9.264, 16.853], [1.739, 4.796, 14.241], [4.596, 9.09, 13.306], [5.449, 1.223, 19.168], [10.498, 8.135, 13.362], [0.851, 9.558, 11.51], [7.257, 5.383, 16.837], [5.263, 0.471, 17.628], [7.115, 5.258, 19.081], [5.207, 4.926, 20.814], [9.946, 4.942, 11.881], [6.238, 8.949, 12.203], [6.974, 7.768, 19.342], [10.387, 7.272, 15.086], [10.461, 5.235, 19.24], [8.703, 0.66, 12.009], [3.652, 7.538, 14.047], [10.062, 8.01, 16.845], [9.607, 2.497, 17.312], [3.071, 6.109, 15.113], [6.335, 0.133, 14.921], [8.676, 4.859, 21.01], [7.055, 5.784, 15.008], [8.721, 9.052, 16.256], [8.503, 1.121, 16.55], [8.164, 3.857, 16.812], [9.906, 6.914, 12.225], [3.327, 5.233, 16.883], [3.675, 7.669, 19.07]]}, "structure_after_r2SCAN": {"cell_angstrom": [10.5, 10.5, 30.0], "elements": "O O O O O Si O Si O O O O Si O Si O Si O Si O O O O Si O Si Si Si O Si O O O Si O Si Si O Si Si O O Si O O Si O Si O O O O O O O Si Si O O O O Si O O O O O O Si O O Si O Hf O O O O Hf Hf O O Hf O O Hf O O Hf O Hf O O O O O Hf O Hf O O O O O O O Hf O O O Hf Hf Hf O O Hf O Hf Hf O O O Hf Hf Hf O O O O O O Hf Hf Hf O O Hf O O O O O O Hf O O Nb O O Mg O Nb Nb O Nb O O O Mg Mg O O O Mg Nb Nb Mg O O O O O O O O Mg O", "tags": "000101110101011001100000000101101110000000101101110011000101111110111101122221211211221121212222121122221221211221121212221111222112111211111212111111111111111111111111111111111", "positions_angstrom": [[1.98, 3.914, 7.891], [7.871, 2.614, 8.009], [5.545, 5.747, 6.513], [4.305, 6.843, 8.774], [4.013, 0.08, 5.933], [8.416, 0.693, 19.486], [3.291, 5.042, 10.288], [6.497, 6.232, 13.264], [9.98, 6.447, 5.131], [6.138, 2.856, 11.439], [4.756, 4.007, 8.281], [4.647, 1.13, 10.247], [0.583, 4.335, 8.621], [5.66, 8.34, 10.513], [1.592, 8.876, 10.195], [0.914, 9.46, 8.871], [7.845, 2.907, 6.394], [4.854, 6.299, 13.151], [3.231, 0.563, 9.741], [8.814, 4.104, 5.873], [8.344, 1.584, 5.559], [6.611, 7.559, 8.19], [1.002, 4.284, 5.477], [5.262, 9.753, 6.549], [1.362, 9.98, 6.357], [8.335, 0.04, 6.081], [10.143, 5.045, 5.972], [1.341, 0.553, 11.96], [5.351, 8.254, 5.926], [1.499, 2.264, 15.826], [0.048, 1.488, 12.322], [2.798, 0.661, 8.185], [7.299, 5.141, 12.26], [5.506, 1.361, 11.63], [2.394, 9.54, 18.206], [9.176, 7.733, 5.77], [5.084, 4.227, 6.711], [10.095, 8.07, 7.066], [2.203, 3.553, 6.303], [0.196, 9.522, 7.422], [6.27, 3.27, 6.143], [4.989, 9.603, 8.136], [9.872, 2.347, 13.543], [9.394, 0.018, 7.336], [8.752, 1.232, 10.123], [4.543, 5.313, 9.296], [2.123, 1.965, 5.998], [1.998, 5.774, 10.897], [6.655, 0.249, 11.837], [5.928, 5.218, 10.133], [6.756, 10.362, 6.42], [8.835, 9.25, 5.152], [1.76, 7.302, 10.427], [2.177, 0.28, 13.266], [10.26, 2.956, 8.793], [2.582, 0.539, 6.585], [6.294, 7.138, 6.643], [3.086, 9.487, 10.174], [7.734, 7.048, 5.962], [1.399, 8.05, 13.378], [8.29, 3.88, 10.302], [6.811, 4.216, 10.994], [2.745, 1.34, 15.569], [10.045, 3.934, 13.257], [2.083, 1.267, 10.699], [10.331, 5.324, 7.574], [2.065, 5.697, 12.505], [0.715, 4.967, 10.168], [8.788, 2.541, 9.317], [8.415, 1.616, 13.639], [3.7, 4.014, 5.895], [5.337, 8.18, 9.015], [6.951, 0.067, 18.924], [1.232, 6.97, 22.787], [4.729, 0.287, 24.315], [9.981, 0.6, 22.489], [4.728, 3.094, 24.253], [8.08, 1.837, 20.718], [8.232, 1.72, 22.782], [2.324, 8.115, 16.695], [9.848, -0.087, 18.948], [1.229, 0.287, 24.31], [3.066, 3.234, 20.143], [3.396, 8.772, 15.194], [4.733, 8.347, 24.261], [4.732, 6.971, 22.792], [9.115, 9.635, 13.228], [2.933, 4.614, 18.497], [2.982, 9.636, 23.887], [1.254, 7.205, 20.482], [9.983, 9.638, 23.885], [0.069, 2.024, 14.99], [2.981, 0.601, 22.495], [8.232, 5.535, 24.312], [4.726, 5.533, 24.315], [6.485, 8.379, 22.31], [1.324, 0.662, 18.836], [9.981, 5.853, 22.493], [3.882, 0.149, 14.368], [4.669, 7.29, 20.64], [1.23, 5.534, 24.308], [2.981, 5.854, 22.492], [1.228, 3.094, 24.248], [6.48, 5.855, 22.5], [3.148, 1.667, 18.81], [2.974, 3.124, 22.298], [9.978, 4.383, 23.877], [5.001, 5.352, 16.898], [9.981, 8.374, 22.307], [0.82, 1.971, 17.296], [9.915, 3.371, 20.176], [2.977, 4.384, 23.879], [4.73, 1.72, 22.786], [5.971, 2.443, 18.424], [1.048, 6.498, 17.093], [6.482, 9.637, 23.891], [4.699, 9.76, 19.839], [1.23, 1.719, 22.779], [6.526, 8.813, 20.213], [1.234, 8.345, 24.256], [8.23, 3.096, 24.251], [9.976, 3.125, 22.294], [1.326, 5.791, 19.0], [4.896, 5.989, 18.925], [-0.464, 8.755, 20.25], [4.808, 2.021, 20.7], [6.479, 3.128, 22.3], [6.481, 0.605, 22.501], [8.233, 8.346, 24.264], [8.299, 6.139, 17.001], [9.664, 7.661, 18.539], [6.479, 4.385, 23.884], [6.454, 3.348, 20.175], [3.011, 8.582, 20.082], [8.326, 9.839, 20.648], [8.236, 0.288, 24.312], [8.297, 6.049, 19.148], [1.103, 1.917, 20.465], [9.028, 2.151, 18.698], [7.19, 7.654, 13.168], [8.303, 7.324, 20.707], [2.99, 8.378, 22.305], [1.342, 9.75, 20.46], [8.232, 6.973, 22.792], [1.847, 3.814, 15.537], [1.302, 4.362, 20.456], [7.84, -0.133, 14.726], [4.602, 1.368, 12.969], [0.546, 8.895, 16.26], [1.038, 5.133, 14.209], [4.13, 8.91, 12.951], [5.014, 0.855, 18.512], [10.05, 7.964, 13.237], [0.716, 9.606, 11.394], [6.9, 4.954, 16.461], [4.796, 0.325, 16.866], [6.702, 4.872, 18.642], [4.752, 4.533, 20.309], [9.475, 4.944, 11.638], [6.018, 8.933, 12.215], [6.505, 7.388, 18.82], [10.059, 6.659, 14.713], [10.005, 4.91, 18.794], [8.586, 0.516, 11.804], [3.268, 7.4, 13.59], [9.716, 7.569, 16.464], [9.253, 2.178, 16.758], [2.702, 6.454, 15.248], [6.06, -0.294, 14.533], [8.231, 4.48, 20.55], [6.741, 5.506, 14.715], [8.458, 8.606, 15.638], [8.206, 0.641, 16.268], [7.76, 3.42, 16.284], [9.775, 6.856, 11.882], [3.126, 4.905, 16.467], [3.21, 7.198, 18.465]]}, "run_times": ["melt and quench of 2 cells with the learned potential PET-MAD, 64 runs (177 atoms): 2,523 to 6,088 s each on 4 vCPUs (AMD EPYC, Intel Xeon).", "r²SCAN relaxation, 128 runs (177 atoms): 108 to 919 s each on 16 vCPUs (AMD EPYC, Intel Xeon).", "HSE06 single point, 4 runs (177 atoms): 481 to 632 s each on 16 vCPUs (AMD EPYC)."]}